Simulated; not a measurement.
{"formula": "Sr2MnTeO6", "space_group": "I4/m", "property": "surface energy and band edges", "of": {"face": "(1 0 1)", "termination": "half a plane of Mn, with O at 1.01 Å beneath it as cut"}, "method": {"name": "r²SCAN+U (U = 1.7 eV on Mn) on a slab, with HSE06 for the band edges that are marked so", "program": "dft", "known_error": "Magnets with a gap are untested, and on ten faces of other crystals ionisation energies were on average 0.8 eV too low in r²SCAN and 0.4 eV off in HSE06, and up to 1.7 and 1.1 too low. No slab in those tests had a U."}, "notes": ["The slab was started in the crystal's magnetic order, and no other was tried at the face.", "The band edges are the crystal's own, and leave out the face's states in the gap.", "The moments are sizes, for each element's outermost atoms, however deep those lie. Each is within a sphere whose radius is about 0.4 of its atom's shortest bond, so a change in that bond at the face changes the value by that alone.", "The cut leaves half of one plane on each side, and a face that ends in a whole plane can have very different values.", "The cut breaks 21.4 Sr–O (2.61 to 3.12 Å) and 10.7 Mn–O (2.13 to 2.14 Å) bonds per nm², for the two new faces together.", "With a U, the d or f electrons at a face may have several states, and no other was sought.", "The slab is bare and stoichiometric. A learned potential (PET-OMat) chose its cut and starting positions, from which r²SCAN+U relaxed it, with its middle held. A reconstruction may have been missed.", "The values leave out spin–orbit coupling.", "The remaining notes are on the crystal's structure and ground state.", "In our tests on oxides of divalent Mn or Ni, the gap in r²SCAN with a U was mostly too narrow, by up to 1.8 eV.", "r²SCAN+U can choose the wrong magnetic order, or give one to a crystal that really has none."], "structure": {"cell": {"a": 5.651, "c": 8.146}, "sites": [["Sr", "4d", 0, 0.5, 0.25], ["Mn", "2a", 0, 0, 0], ["Te", "2b", 0, 0, 0.5], ["O", "4e", 0, 0, 0.2627], ["O", "8h", 0.2168, 0.3093, 0]], "relaxed_in": "r²SCAN+U (U = 1.7 eV on Mn)", "starting_structure": "a calculated one from the Open Quantum Materials Database", "slab": {"atoms": 100, "thickness_A": 23.2, "surface_cell": {"a": 5.65, "b": 9.91, "gamma": 90.0}}}, "values": {"surface_energy_J_per_m2": 1.16, "ionisation_energy_eV": 3.43, "electron_affinity_eV": 1.74, "ionisation_energy_hse06_eV": 3.86, "electron_affinity_hse06_eV": 1.39, "gap_at_face_eV": 1.14, "empty_surface_states_below_conduction_bottom_eV": 0.55, "tensile_surface_stress_averaged_over_directions_N_per_m": -0.5, "outer_atoms_move_out_from_slab_middle_A": {"Mn": -0.45}, "moment_within_spheres_of_topmost_atoms_μB": {"Mn": 3.8}, "their_moment_within_spheres_in_the_crystal_μB": {"Mn": 4.18}}, "ground_state": {"method": "r²SCAN+U", "program": "dft", "energy_above_hull_meV_per_atom": 0, "magnetic_order": "antiferromagnetic"}, "run_times": {"this_property": ["The learned potential PET-OMat, first guess at the structure, which DFT may not use (20 atoms): 10 s on 4 vCPUs (AMD EPYC).", "The learned potential PET-OMat, screening and relaxations of candidate slabs, 4 runs: from 3.2 min (at most 96 atoms, 1 face) to 14 min (at most 200 atoms, 7 faces) on 16 vCPUs (AMD EPYC), summing to 26 min.", "r²SCAN+U relaxation in a fixed cell, 8 runs (spin-polarised, cell with vacuum): from 70 s (60 atoms, 6 k-points, 6 steps) to 9.0 min (160 atoms, 6 k-points, 7 steps) on 16 vCPUs, summing to 29 min.", "r²SCAN+U single point, 17 runs (spin-polarised): from 19 s (40 atoms, 80 k-points) to 7.5 min (160 atoms, 9 k-points, cell with vacuum) on 16 vCPUs, summing to 40 min.", "r²SCAN+U single point, 3 runs (20 atoms, spin-polarised): from 17 s (48 k-points) to 33 s (60 k-points) on 4 vCPUs (AMD EPYC), summing to 79 s.", "r²SCAN+U single point with band energies, 4 runs (spin-polarised, cell with vacuum): from 7.2 min (100 atoms, 12 k-points, bands at 22 k-points) to 14 min (160 atoms, 9 k-points, bands at 14 k-points) on 16 vCPUs (AMD EPYC), summing to 42 min.", "r²SCAN+U single point with band energies (20 atoms, 32 k-points, bands at 1 k-point, spin-polarised): 18 s on 4 vCPUs (AMD EPYC).", "HSE06 single point (20 atoms, 32 k-points, spin-polarised): 24 s on 16 vCPUs (AMD EPYC).", "HSE06 single point, 4 runs (spin-polarised, cell with vacuum): from 4.0 min (60 atoms, 6 k-points) to 15 min (80 atoms, 9 k-points) on 16 vCPUs, summing to 41 min.", "Together these used 48 vCPU-hours.", "These runs were for 5 cuts of its faces together."]}}